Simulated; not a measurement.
{"material": "amorphous Hf₀.₇Si₀.₃O₂ on monolayer MoTe₂", "family": "amorphous insulators on monolayer channels", "design": {"channel": "MoTe2", "host": "Hf", "guest": "Si", "share": 0.3, "nitrogen": 0}, "what": "one periodic stack of amorphous Hf₀.₇Si₀.₃O₂ and monolayer MoTe₂, with two interfaces", "formula": "Hf33Mo12H8O98Si14Te24", "method": "A stack is periodic, with one perfect trigonal prismatic sheet of 12 formula units between the two faces of a film of the insulator. The film was melted and quenched alone by the learned potential PET-MAD, with every mass set to 25 u, and four hydrogens on each face, which extra anions balance (two H₂O in an oxide). Restraints kept it within 21 Å, the anions apart, and each hydrogen on an anion near its face. That potential, with D3's dispersion, laid the sheet on the film and set the stack's height. Then r²SCAN+rVV10 relaxed its atoms for up to about eight steps at Γ, and r²SCAN at one other k-point lined up the sheet and the film's middle by the potentials at their atoms. The insulator's edges are medians over 6 cells of the glass alone, which PET-MAD quenched and r²SCAN relaxed. They are from PBE0 with 1/ε∞ of exact exchange, in one snapshot of PET-MAD's zero-point and 300 K vibrations. The sheet is cut from the 2H crystal, as r²SCAN+rVV10 relaxes that. Its edges are the free sheet's in HSE06, each moved as spin–orbit coupling moves r²SCAN's. The code is our DFT code, but for the crystal, the spin–orbit shifts and the glass's ε∞, which are VASP's.", "check_against_measurements": {"summary": "This method failed its check, against 20 barriers for holes by photoemission on MoS₂ and WS₂ of one or more layers. A change of insulator was 1.31 eV off (root mean square), where 0.5 was allowed and predicting no change gives 1.28. The values were 1.0 eV off, and the worst, one each of TiO₂ and ZnO, 2.5 eV. Three changes of channel on silica were 0.95 eV off, against 0.57. Six conduction edges by internal photoemission were from 0.4 eV too low to 1.4 eV too high. These figures are from before hydrogen was tethered to the anions in the melt. The channel's gap, which the barrier for electrons subtracts, is unchecked, as are the density, the permittivity and the bonds.", "properties": {}}, "caveats": ["The barriers rest on the dipoles of the film's faces, which the potential and the assumed amount of hydrogen set, and the standard errors leave that out. The potential feels no long-range field, and nothing keeps a film unpolarised. So a stack's barriers are for the film's middle, between faces whose own can differ by 2 eV. An insulator that is grown on a sheet may meet it quite differently, and its screening of the sheet's gap isn't included.", "A stack has a gap if r²SCAN gives it over 0.3 eV at its one k-point. The others are averaged in, and the mean is unsound if they are the majority.", "By our own rule, a cell is partly crystallised if its cations' strongest Bragg peak is over half a perfect crystal's. Glassy ones have 0.15 to 0.4 of it, and some lie between.", "The hybrid's gaps of these glasses can miss those of real films by about 2 eV either way. Silica's is 9.9 eV against a measured 8.9 (Afanas'ev and Stesmans, 2000).", "The quick quench leaves defects in some films, such as molecules of water, or silicon with under four anions."], "this_stack": {"electron_barrier_ev": 1.907, "hole_barrier_ev": 3.621, "r2scan_gap_at_one_k_point_ev": 1.516}, "mean_of_all_stacks": {"electron_barrier_ev": 1.743, "hole_barrier_ev": 3.784, "percent_with_a_gap": 100.0}, "partly_crystallised": false, "strongest_bragg_peak_of_the_cations": 0.218, "closest_pair_across_without_hydrogen": {"atoms": "Te–O", "angstrom": 3.1}, "hydrogens_on_no_anion": 0, "oxygens_with_two_or_more_hydrogens": 0, "silicons_with_under_four_anions": 0, "quench_ps": 14.1, "structure_from_learned_potential": {"lattice_angstrom": [[12.271, 0.0, 0.0], [-6.135, 10.627, 0.0], [0.0, 0.0, 26.018]], "sites_fractional": [["Mo", 0.1701, 0.6684, 0.0615], ["Te", 0.8388, 0.3377, 0.9908], ["Te", 0.8364, 0.3347, 0.1295], ["Mo", 0.3371, 0.0025, 0.0609], ["Te", 0.0044, 0.6691, 0.9919], ["Te", 0.0034, 0.6686, 0.1302], ["Mo", 0.1718, 0.1695, 0.061], ["Te", 0.8376, 0.8342, 0.9918], ["Te", 0.838, 0.8367, 0.1301], ["Mo", 0.3379, 0.5013, 0.0613], ["Te", 0.0059, 0.1698, 0.9909], ["Te", 0.0042, 0.1692, 0.1294], ["Mo", 0.5033, 0.835, 0.0603], ["Te", 0.172, 0.5026, 0.9917], ["Te", 0.1703, 0.5008, 0.1298], ["Mo", 0.5037, 0.3351, 0.061], ["Te", 0.1706, 0.0024, 0.9918], ["Te", 0.1715, 0.003, 0.1302], ["Mo", 0.6716, 0.6691, 0.0615], ["Te", 0.3376, 0.3352, 0.992], ["Te", 0.3383, 0.335, 0.1306], ["Mo", 0.8398, 0.0026, 0.0601], ["Te", 0.5048, 0.6671, 0.9926], ["Te", 0.5044, 0.6697, 0.1299], ["Mo", 0.6711, 0.1712, 0.0594], ["Te", 0.3345, 0.8347, 0.9925], ["Te", 0.3384, 0.8362, 0.1298], ["Mo", 0.8376, 0.5024, 0.0609], ["Te", 0.5025, 0.1688, 0.9911], ["Te", 0.5047, 0.168, 0.1293], ["Mo", 0.0045, 0.8359, 0.0612], ["Te", 0.6705, 0.5022, 0.9922], ["Te", 0.6705, 0.5012, 0.1303], ["Mo", 0.0037, 0.3355, 0.0604], ["Te", 0.6731, 0.0035, 0.9919], ["Te", 0.672, 0.0038, 0.1271], ["Hf", 0.0885, 0.9259, 0.6088], ["O", 0.0491, 0.3843, 0.6088], ["Hf", 0.9849, 0.1602, 0.3853], ["O", 0.462, 0.9412, 0.5972], ["Hf", 0.4533, 0.1005, 0.4748], ["O", 0.7102, 0.9925, 0.5116], ["O", 0.0451, 0.2658, 0.7509], ["O", 0.1257, 0.2326, 0.3364], ["O", 0.9017, 0.7931, 0.5859], ["O", 0.6681, 0.7265, 0.5477], ["O", 0.8358, 0.2413, 0.7118], ["O", 0.3162, 0.8899, 0.382], ["O", 0.103, 0.6552, 0.3813], ["Hf", 0.28, 0.6265, 0.7526], ["O", 0.0996, 0.0839, 0.6376], ["Si", 0.469, 0.2664, 0.2927], ["O", 0.9269, 0.4641, 0.6695], ["O", 0.156, 0.3506, 0.5315], ["O", 0.8678, 0.3412, 0.4693], ["Si", 0.4289, 0.5121, 0.4144], ["Hf", 0.3803, 0.4315, 0.8174], ["Hf", 0.2532, 0.0061, 0.3492], ["O", 0.0426, 0.7621, 0.7689], ["O", 0.7762, 0.7035, 0.3018], ["Si", 0.3101, 0.1352, 0.7965], ["Si", 0.7931, 0.063, 0.5604], ["Si", 0.5739, 0.0854, 0.5857], ["O", 0.4545, 0.169, 0.7873], ["O", 0.9193, 0.8696, 0.8402], ["O", 0.6422, 0.8387, 0.8296], ["O", 0.5712, 0.3742, 0.3325], ["O", 0.5429, 0.3001, 0.2374], ["O", 0.1138, 0.4608, 0.4587], ["Hf", 0.2764, 0.8443, 0.5631], ["Hf", 0.4204, 0.8076, 0.3992], ["O", 0.1762, 0.5828, 0.5496], ["O", 0.0104, 0.6138, 0.4698], ["Hf", 0.0956, 0.5808, 0.6191], ["O", 0.4357, 0.6724, 0.5397], ["O", 0.9515, 0.1652, 0.656], ["O", 0.3615, 0.4466, 0.4701], ["O", 0.2866, 0.2775, 0.5767], ["Si", 0.4872, 0.1818, 0.6732], ["O", 0.8068, 0.5104, 0.2796], ["O", 0.9094, 0.0952, 0.8393], ["O", 0.6959, 0.8574, 0.7148], ["O", 0.3055, 0.2478, 0.8274], ["Hf", 0.088, 0.1411, 0.7101], ["Hf", 0.0002, 0.3907, 0.5249], ["O", 0.7144, 0.1674, 0.3324], ["O", 0.1052, 0.1773, 0.4449], ["O", 0.2835, 0.7196, 0.4601], ["O", 0.3746, 0.506, 0.8826], ["O", 0.4827, 0.5311, 0.6029], ["Hf", 0.1961, 0.9058, 0.7418], ["Hf", 0.4145, 0.8745, 0.6754], ["O", 0.0811, 0.9248, 0.3166], ["O", 0.577, 0.185, 0.4208], ["O", 0.3937, 0.7129, 0.8125], ["O", 0.5165, 0.964, 0.8135], ["O", 0.939, 0.4997, 0.5638], ["O", 0.778, 0.0789, 0.4162], ["Hf", 0.2853, 0.5724, 0.4927], ["O", 0.2621, 0.9823, 0.5879], ["O", 0.3037, 0.4797, 0.7637], ["O", 0.6688, 0.8278, 0.4359], ["Hf", 0.9979, 0.4886, 0.412], ["O", 0.8632, 0.8712, 0.4975], ["O", 0.8324, 0.7091, 0.3917], ["O", 0.3174, 0.9233, 0.4917], ["O", 0.4435, 0.7293, 0.7075], ["O", 0.2773, 0.7448, 0.6288], ["O", 0.5408, 0.8638, 0.342], ["O", 0.7077, 0.0894, 0.6021], ["O", 0.7627, 0.715, 0.7766], ["O", 0.3491, 0.4138, 0.3703], ["O", 0.583, 0.6103, 0.7048], ["O", 0.5784, 0.5585, 0.414], ["O", 0.9548, 0.4421, 0.7692], ["O", 0.5532, 0.4973, 0.7936], ["O", 0.9228, 0.0051, 0.7324], ["Si", 0.814, 0.8369, 0.5568], ["Hf", 0.019, 0.3548, 0.6854], ["O", 0.1478, 0.5922, 0.819], ["O", 0.2815, 0.1693, 0.3757], ["O", 0.2352, 0.9883, 0.8127], ["O", 0.927, 0.574, 0.8482], ["Hf", 0.3656, 0.3716, 0.6366], ["O", 0.9539, 0.3073, 0.3812], ["O", 0.6665, 0.9839, 0.2427], ["Si", 0.2732, 0.2769, 0.3425], ["O", 0.7608, 0.0585, 0.7725], ["Hf", 0.8085, 0.9149, 0.7968], ["Hf", 0.7354, 0.5244, 0.3453], ["O", 0.6143, 0.2493, 0.7082], ["O", 0.4756, 0.8222, 0.8974], ["Hf", 0.161, 0.784, 0.4401], ["O", 0.3481, 0.2907, 0.2888], ["O", 0.086, 0.7377, 0.5895], ["Hf", 0.894, 0.2372, 0.797], ["O", 0.4009, 0.6291, 0.4159], ["Hf", 0.5764, 0.1115, 0.7689], ["O", 0.8244, 0.9598, 0.587], ["O", 0.5379, 0.9414, 0.4451], ["Hf", 0.7952, 0.3903, 0.7242], ["O", 0.8628, 0.0059, 0.3251], ["O", 0.0647, 0.8317, 0.5021], ["Hf", 0.6971, 0.0064, 0.3163], ["O", 0.1505, 0.9405, 0.4179], ["O", 0.9646, 0.3664, 0.8569], ["O", 0.592, 0.0091, 0.6998], ["O", 0.5775, 0.1266, 0.5276], ["Si", 0.5336, 0.6695, 0.5788], ["Si", 0.6782, 0.9586, 0.4515], ["Hf", 0.0843, 0.2197, 0.5919], ["Si", 0.5768, 0.7371, 0.6906], ["Si", 0.5105, 0.838, 0.8358], ["O", 0.1614, 0.5416, 0.6909], ["O", 0.5739, 0.7626, 0.6292], ["Si", 0.9911, 0.4943, 0.8285], ["O", 0.7408, 0.5179, 0.736], ["Hf", 0.9385, 0.6513, 0.5316], ["O", 0.3939, 0.036, 0.695], ["O", 0.8144, 0.4373, 0.3831], ["Hf", 0.9121, 0.87, 0.3417], ["Si", 0.6567, 0.5811, 0.7512], ["Hf", 0.7277, 0.7023, 0.4513], ["O", 0.9212, 0.1909, 0.5476], ["O", 0.5448, 0.1792, 0.6178], ["O", 0.7778, 0.6124, 0.5], ["O", 0.3618, 0.1916, 0.4853], ["O", 0.0958, 0.0863, 0.5359], ["O", 0.2853, 0.805, 0.7331], ["Hf", 0.7785, 0.0499, 0.6961], ["Hf", 0.7523, 0.2432, 0.4025], ["Hf", 0.9097, 0.7165, 0.8149], ["O", 0.407, 0.1172, 0.3054], ["O", 0.7327, 0.2591, 0.7944], ["O", 0.9453, 0.9697, 0.4065], ["O", 0.2246, 0.1156, 0.7424], ["Hf", 0.047, 0.9795, 0.4697], ["O", 0.1923, 0.3195, 0.6643], ["O", 0.1012, 0.8869, 0.6788], ["O", 0.4286, 0.2728, 0.6708], ["Hf", 0.2506, 0.2634, 0.4966], ["H", 0.6282, 0.3693, 0.2403], ["H", 0.8338, 0.4492, 0.2782], ["H", 0.5848, 0.9614, 0.2295], ["H", 0.7753, 0.693, 0.265], ["H", 0.2026, 0.6373, 0.8475], ["H", 0.5446, 0.8811, 0.9185], ["H", 0.3943, 0.5923, 0.8856], ["H", 0.971, 0.1063, 0.8647]]}, "structure_after_r2scan": {"lattice_angstrom": [[12.271, 0.0, 0.0], [-6.135, 10.627, 0.0], [0.0, 0.0, 26.018]], "sites_fractional": [["Mo", 0.1101, 0.6632, 0.06], ["Te", 0.7775, 0.3261, 0.9886], ["Te", 0.7766, 0.3248, 0.1299], ["Mo", 0.2821, 0.9902, 0.0593], ["Te", 0.9438, 0.6588, 0.9897], ["Te", 0.9433, 0.6585, 0.13], ["Mo", 0.1106, 0.1636, 0.0601], ["Te", 0.776, 0.8236, 0.9893], ["Te", 0.7783, 0.8262, 0.1307], ["Mo", 0.2809, 0.4887, 0.0612], ["Te", 0.9445, 0.1579, 0.9894], ["Te", 0.9432, 0.1579, 0.13], ["Mo", 0.4355, 0.8173, 0.0599], ["Te", 0.1111, 0.491, 0.993], ["Te", 0.1081, 0.4899, 0.1271], ["Mo", 0.437, 0.3187, 0.0602], ["Te", 0.11, 0.9916, 0.9925], ["Te", 0.1108, 0.9911, 0.1268], ["Mo", 0.6119, 0.664, 0.061], ["Te", 0.2763, 0.3244, 0.9898], ["Te", 0.2765, 0.3229, 0.1313], ["Mo", 0.7837, 0.991, 0.0595], ["Te", 0.4432, 0.6543, 0.9924], ["Te", 0.4433, 0.6578, 0.1308], ["Mo", 0.6098, 0.1669, 0.0591], ["Te", 0.2751, 0.8231, 0.9893], ["Te", 0.2761, 0.8243, 0.1303], ["Mo", 0.7829, 0.4913, 0.0597], ["Te", 0.4421, 0.1586, 0.989], ["Te", 0.4418, 0.1563, 0.1298], ["Mo", 0.9377, 0.8198, 0.0598], ["Te", 0.61, 0.4916, 0.9932], ["Te", 0.6109, 0.4911, 0.127], ["Mo", 0.9368, 0.3183, 0.0594], ["Te", 0.6106, 0.9928, 0.9937], ["Te", 0.6089, 0.9926, 0.1241], ["Hf", 0.1093, 0.9286, 0.6039], ["O", 0.036, 0.3653, 0.6099], ["Hf", 0.0016, 0.1604, 0.3848], ["O", 0.478, 0.9422, 0.5964], ["Hf", 0.4789, 0.1264, 0.4761], ["O", 0.7161, 0.9873, 0.5093], ["O", 0.0525, 0.2613, 0.7514], ["O", 0.145, 0.234, 0.3375], ["O", 0.9189, 0.7897, 0.5826], ["O", 0.6811, 0.7175, 0.5483], ["O", 0.8447, 0.2404, 0.7126], ["O", 0.3329, 0.9077, 0.3821], ["O", 0.18, 0.6674, 0.3894], ["Hf", 0.2948, 0.6239, 0.7497], ["O", 0.1065, 0.0758, 0.6387], ["Si", 0.4938, 0.284, 0.2939], ["O", 0.9353, 0.4661, 0.6704], ["O", 0.1569, 0.3363, 0.534], ["O", 0.8884, 0.3475, 0.4682], ["Si", 0.4306, 0.522, 0.4217], ["Hf", 0.384, 0.4284, 0.8176], ["Hf", 0.2732, 0.0231, 0.3503], ["O", 0.0429, 0.7648, 0.7652], ["O", 0.8245, 0.7105, 0.2922], ["Si", 0.3173, 0.1301, 0.7966], ["Si", 0.7993, 0.0533, 0.5589], ["Si", 0.5895, 0.0872, 0.5863], ["O", 0.4623, 0.1643, 0.7881], ["O", 0.9367, 0.8763, 0.8421], ["O", 0.6593, 0.8492, 0.839], ["O", 0.607, 0.3922, 0.3306], ["O", 0.5549, 0.3071, 0.2364], ["O", 0.1328, 0.4748, 0.4667], ["Hf", 0.2996, 0.8471, 0.5589], ["Hf", 0.4222, 0.8071, 0.3925], ["O", 0.1909, 0.5577, 0.562], ["O", 0.0228, 0.6312, 0.4595], ["Hf", 0.1035, 0.5841, 0.6203], ["O", 0.4558, 0.6861, 0.5471], ["O", 0.9567, 0.1544, 0.6584], ["O", 0.3644, 0.454, 0.4766], ["O", 0.2946, 0.2761, 0.5795], ["Si", 0.4995, 0.1826, 0.6741], ["O", 0.8402, 0.5091, 0.2713], ["O", 0.9222, 0.0983, 0.8412], ["O", 0.6991, 0.8555, 0.7231], ["O", 0.3113, 0.2437, 0.8262], ["Hf", 0.0925, 0.1346, 0.711], ["Hf", 0.0099, 0.3822, 0.5278], ["O", 0.7409, 0.1796, 0.3308], ["O", 0.1168, 0.1756, 0.446], ["O", 0.2852, 0.7386, 0.4892], ["O", 0.3711, 0.5114, 0.8786], ["O", 0.4898, 0.5313, 0.6067], ["Hf", 0.2041, 0.902, 0.7404], ["Hf", 0.423, 0.8754, 0.6751], ["O", 0.1021, 0.9413, 0.3166], ["O", 0.6055, 0.199, 0.4216], ["O", 0.4272, 0.715, 0.8017], ["O", 0.5269, 0.9634, 0.8162], ["O", 0.9581, 0.5059, 0.5595], ["O", 0.7847, 0.0795, 0.414], ["Hf", 0.3017, 0.5849, 0.503], ["O", 0.2815, 0.9869, 0.5828], ["O", 0.3142, 0.4735, 0.7599], ["O", 0.6886, 0.8329, 0.4312], ["Hf", 0.0344, 0.5013, 0.4127], ["O", 0.8738, 0.869, 0.4961], ["O", 0.8393, 0.7069, 0.3846], ["O", 0.3383, 0.9542, 0.4873], ["O", 0.45, 0.7226, 0.6999], ["O", 0.2867, 0.7512, 0.628], ["O", 0.5464, 0.8681, 0.3398], ["O", 0.7195, 0.0838, 0.6018], ["O", 0.7697, 0.7121, 0.7836], ["O", 0.3524, 0.426, 0.3763], ["O", 0.5956, 0.6107, 0.7094], ["O", 0.5777, 0.5674, 0.4222], ["O", 0.9704, 0.4433, 0.7694], ["O", 0.5585, 0.4941, 0.7973], ["O", 0.9297, 0.0003, 0.7354], ["Si", 0.8266, 0.8301, 0.5554], ["Hf", 0.0269, 0.3522, 0.6856], ["O", 0.1698, 0.5962, 0.8176], ["O", 0.3073, 0.1862, 0.3807], ["O", 0.2432, 0.9829, 0.8122], ["O", 0.9527, 0.5826, 0.8479], ["Hf", 0.3715, 0.3702, 0.6394], ["O", 0.9826, 0.3136, 0.3843], ["O", 0.6982, 0.9898, 0.2447], ["Si", 0.2944, 0.2908, 0.347], ["O", 0.7711, 0.0611, 0.7754], ["Hf", 0.8191, 0.9162, 0.8014], ["Hf", 0.7776, 0.5343, 0.3368], ["O", 0.6245, 0.2494, 0.7105], ["O", 0.4474, 0.7897, 0.8914], ["Hf", 0.189, 0.8056, 0.4428], ["O", 0.3777, 0.3157, 0.295], ["O", 0.1065, 0.7397, 0.5829], ["Hf", 0.9073, 0.2398, 0.7991], ["O", 0.4014, 0.6395, 0.424], ["Hf", 0.5885, 0.1109, 0.7712], ["O", 0.8361, 0.9536, 0.5847], ["O", 0.5416, 0.9296, 0.442], ["Hf", 0.8059, 0.3909, 0.7263], ["O", 0.8796, 0.0127, 0.3247], ["O", 0.0823, 0.8398, 0.5014], ["Hf", 0.7128, 0.0137, 0.3169], ["O", 0.1635, 0.9497, 0.4171], ["O", 0.9846, 0.3721, 0.8571], ["O", 0.6012, 0.0074, 0.7012], ["O", 0.5965, 0.1333, 0.5286], ["Si", 0.5531, 0.6717, 0.5829], ["Si", 0.6848, 0.9562, 0.4487], ["Hf", 0.0874, 0.209, 0.5942], ["Si", 0.5904, 0.7368, 0.6935], ["Si", 0.5209, 0.835, 0.8358], ["O", 0.171, 0.5394, 0.6889], ["O", 0.6103, 0.7675, 0.6321], ["Si", 0.0125, 0.4996, 0.8282], ["O", 0.7496, 0.5165, 0.7403], ["Hf", 0.9556, 0.6552, 0.5265], ["O", 0.4049, 0.0365, 0.6945], ["O", 0.8552, 0.4516, 0.3781], ["Hf", 0.9293, 0.8776, 0.3376], ["Si", 0.6659, 0.5795, 0.7565], ["Hf", 0.7425, 0.7051, 0.447], ["O", 0.9278, 0.1802, 0.546], ["O", 0.5618, 0.18, 0.6198], ["O", 0.7954, 0.6166, 0.4954], ["O", 0.3952, 0.2235, 0.4889], ["O", 0.1096, 0.0815, 0.5371], ["O", 0.2957, 0.8022, 0.7331], ["Hf", 0.7867, 0.0477, 0.6997], ["Hf", 0.779, 0.2559, 0.4013], ["Hf", 0.9245, 0.722, 0.8179], ["O", 0.4275, 0.135, 0.3077], ["O", 0.7457, 0.2613, 0.7957], ["O", 0.957, 0.9673, 0.405], ["O", 0.2309, 0.1082, 0.7418], ["Hf", 0.0568, 0.9815, 0.4691], ["O", 0.1952, 0.3139, 0.6647], ["O", 0.1253, 0.8828, 0.6731], ["O", 0.4397, 0.2731, 0.671], ["Hf", 0.2614, 0.2656, 0.5], ["H", 0.6366, 0.3814, 0.2333], ["H", 0.8469, 0.4348, 0.2663], ["H", 0.6517, 0.9817, 0.2135], ["H", 0.835, 0.703, 0.2558], ["H", 0.2238, 0.643, 0.8462], ["H", 0.4826, 0.8552, 0.9171], ["H", 0.4001, 0.6002, 0.884], ["H", 0.9821, 0.1093, 0.8675]]}, "definitions": "The barrier for holes is the channel's valence edge less the insulator's, and that for electrons is the insulator's conduction edge less the channel's. By our own rule, the glass's valence edge passes over one filled level for every 20 anions, which in oxides usually puts it 0.2 to 0.7 eV under the highest, and with nitrogen can put it further. Its conduction edge passes over up to as many empty levels that are spread over fewer than ten atoms.", "run_times": ["r²SCAN and HSE06 on the channel in our DFT code, 2 runs (3 to 12 atoms): 17 to 235 s each on 16 vCPUs (AMD EPYC, Intel Xeon).", "melt, quench and vibrations of the glass with PET-MAD, 6 runs (102 atoms): 1,969 to 2,621 s each on 4 vCPUs (AMD EPYC).", "r²SCAN relaxation of the glass in our DFT code, 6 runs (102 atoms): 174 to 953 s each on 16 vCPUs (AMD EPYC, Intel Xeon).", "levels of the glass in our DFT code, once with HSE06 and twice with dielectric-dependent PBE0, 6 runs (102 atoms): 341 to 704 s each on 16 vCPUs (AMD EPYC, Intel Xeon).", "melt and quench of the film with PET-MAD, 16 runs (153 atoms): 991 to 2,753 s each on 4 vCPUs (AMD EPYC, Intel Xeon).", "relaxation of the sheet on the film with PET-MAD and D3, 16 runs (189 atoms): 344 to 737 s each on 4 vCPUs (AMD EPYC, Intel Xeon).", "r²SCAN+rVV10 relaxation of the stack in our DFT code, 16 runs (189 atoms): 135 to 258 s each on 16 vCPUs (AMD EPYC, Intel Xeon)."]}